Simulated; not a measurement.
{"formula": "Al2MoO6", "space_group": "P4_2/mnm", "property": "point defect", "of": {"defect": "Cl on O's site", "site": ["O", "8j", 0.3019, 0.3019, 0.3338]}, "method": {"name": "HSE06 supercell at one k-point, with the atoms held where r²SCAN left them after a search in PBEsol, and corrected for its size", "program": "VASP 6.6.1, with our DFT code for the band gap and the permittivities, and pydefect 0.10.1 for the correction"}, "notes": ["Only the nearest neighbours are listed, so longer bonds may be left out.", "The remaining notes are on the crystal's structure and ground state.", "The gap in r²SCAN is typically 20 to 30% too narrow, by our tests."], "caution": "Some of these results are doubtful; see the notes after them.", "structure": {"cell": {"a": 4.487, "c": 8.572}, "sites": [["Al", "4e", 0, 0, 0.336], ["Mo", "2a", 0, 0, 0], ["O", "4f", 0.305, 0.305, 0], ["O", "8j", 0.3019, 0.3019, 0.3338]], "relaxed_in": "r²SCAN", "starting_structure": "a calculated one from the Alexandria database"}, "values": {"host_band_gap_eV": 2.21, "stable_charges": null, "transition_levels": [{"charges": "+1/0", "above_valence_band_eV": null, "below_conduction_band_eV": null}]}, "ground_state": {"method": "r²SCAN", "program": "our DFT code", "energy_above_hull_meV_per_atom": 60, "magnetic_order": "none"}, "notes_on_the_results": {"notes": ["Charges from +1 to −1 were calculated, in a supercell of 90 atoms whose images lie 9.7 Å apart. There, at one mean-value k-point, away from Γ, VASP relaxed eleven defect structures with PBEsol, and then, with r²SCAN, the best at each charge that the defect held. A relaxation stops, often at its first step in the second functional, once it is predicted to gain under 4 meV more in the first or 8 meV in the second, and that gain is counted. One that runs out of steps may have up to 50 meV left. The size correction (after Kumagai and Oba) uses a static permittivity of 25. Of two sites it is on the one that is lowest at a charge of +1, by 0.34 eV in PBEsol. Its other charges were started only there, and on another site its levels may differ.", "VASP then ran HSE06 on two of the defect's structures and on the perfect cell, with the atoms held. Those are the states that were stable in r²SCAN or might become so, and the hybrid hasn't tested any other charge. The valence-band top is the perfect cell's highest level, moved by r²SCAN's step from its k-point to the true top, and the gap of 2.2 eV is HSE06's by our DFT code.", "The study in r²SCAN has these doubts. An electron traps itself beside it by 0.35 eV, and in the perfect crystal by 0.27 eV, so the defect hardly binds it, and the energy and levels at a charge of 0 aren't counted. The hybrid ran only on its structures, so a level beside a charge of 0 isn't settled here either.", "As the Fermi level rises through the gap, the defect's charge seems to go from +1 to 0. (+1/0) isn't settled: at a charge of 0, the study in r²SCAN, with self-interaction taken out, traps its electron, and the hybrid binds it less than that study does, and by under 0.6 eV if at all, on a structure from that study. It isn't known whether the defect can turn negative.", "Counting from the valence-band top, the study from r²SCAN's energies, in the same gap, has (+1/0) at 1.86 eV. That study's energy at a charge of 0 isn't plain r²SCAN's, whose self-interaction tends to spread a carrier. The trapped electron's energy is taken from its orbital, as calculated in the same structure without that carrier. Not all of that study's levels are settled.", "At a charge of +1, it has 2 Al at 2.16 to 2.18 Å, 1 Mo at 2.37 Å and 1 O at 2.61 Å, where O had 1 Mo at 1.90 Å, 2 Al at 1.92 Å and 1 O at 2.51 Å.", "With self-interaction taken out, the study in r²SCAN traps an electron 0.35 eV from the conduction-band bottom, at a charge of 0. Methods can differ by half an eV or more on such a carrier, even on one structure.", "At a charge of −1 the extra electrons spread widely from each of the search's usual starting structures that settled in PBEsol, whose conduction band lies too low. So four distorted starting structures were relaxed again at a k-point where that band lies 0.28 eV higher. None gave a settled structure with those electrons localised in the gap. A DX centre isn't ruled out.", "These further numbers aren't settled. A state at a charge of 0 isn't counted, since a carrier is bound less than in r²SCAN with its self-interaction taken out. If it is counted, then by HSE06's own states, at +1 and 0, (+1/0) lies 0.18 eV below the conduction-band bottom.", "No starting structure put a second electron into the first one's distortion, so a state with two may lie lower than any here, which would deepen its level or add one."], "on_the_method": {"known_error": "Twenty donors' levels were 0.13 eV from measured ones on average, but the eight deeper than 0.1 eV were 0.3 off and the worst 1.2."}}, "run_times": {"this_property": ["Our DFT code, r²SCAN single point (18 atoms, 75 k-points): 9 s on 4 vCPUs (AMD EPYC).", "Our DFT code, HSE06 single point (18 atoms, 108 k-points): 31 s on 16 vCPUs (AMD EPYC).", "Our DFT code, r²SCAN single point with band energies (18 atoms, 128 k-points, bands at 4 k-points): 13 s on 4 vCPUs (Intel Xeon Platinum 8375C).", "Our DFT code, r²SCAN DFPT Γ-point phonons, permittivity and Born charges with their ground state (18 atoms, 128 k-points, further k-points of its own for the field's response): 5 s on one H100 GPU.", "pydefect, finite-size charge corrections, 14 runs: 2 to 4 s each on 4 vCPUs, summing to 32 s.", "Its runs, timed or not, include those on the perfect crystal, and the semilocal search for the defect's structures."]}}